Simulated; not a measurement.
{"material": "amorphous Mo₅₀Si₅₀", "nominal_atomic_percent": {"Mo": 50.0, "Si": 50.0}, "how_its_cells_were_made": "The learned potential PET-MAD-S 1.6 cooled 6 melts of about 100 atoms (starting temperature 2000 to 2300 K) at 22 to 25 K/ps, with its pressure corrected to DFT's, to 45% of their starting temperature, and then to 300 K in a few ps. VASP, in r²SCAN at one k-point, without spin, then relaxed each glass's atoms and volume at 0 K. So fast a quench leaves more disorder than a real glass has, and the composition may really crystallise or unmix.", "cell": "Number 4 of 6. One cell's values scatter about the glass's.", "atoms_in_the_cell": {"Mo": 50, "Si": 50}, "structure": {"method": "A learned potential's quench, relaxed in r²SCAN by VASP.", "cubic_cell_side_angstrom": 11.297, "positions_angstrom": {"Mo": [[6.9, 8.65, 7.91], [7.69, 9.11, 2.87], [3.29, 8.27, 2.91], [2.7, 5.91, 9.13], [2.25, 2.64, 9.34], [3.58, 0.3, 1.97], [3.48, 1.32, 4.66], [6.06, 4.19, 6.81], [1.17, 0.24, 11.18], [1.56, 3.53, 3.77], [10.55, 4.13, 1.35], [11.18, 9.54, 8.9], [5.42, 10.86, 6.29], [9.06, 7.4, 10.16], [6.84, 6.59, 1.15], [1.55, 10.14, 4.09], [9.84, 4.43, 9.73], [6.5, 5.08, 3.8], [6.4, 9.1, 10.96], [9.83, 7.25, 1.85], [8.56, 9.99, 9.53], [4.55, 2.86, 0.19], [6.83, 4.33, 10.0], [1.09, 1.43, 5.64], [8.02, 0.16, 0.97], [11.09, 5.74, 4.04], [5.03, 6.29, 7.91], [3.75, 9.7, 0.11], [8.84, 4.05, 5.49], [8.13, 2.61, 2.7], [1.81, 2.59, 1.05], [4.36, 6.51, 5.19], [10.5, 2.5, 7.81], [5.4, 1.83, 8.72], [8.28, 1.56, 9.52], [10.67, 10.16, 1.96], [6.44, 0.3, 3.82], [3.12, 3.73, 6.75], [7.61, 1.59, 6.56], [8.71, 7.24, 4.92], [8.17, 6.04, 7.88], [3.99, 5.22, 2.22], [2.31, 10.18, 6.94], [0.03, 8.26, 6.0], [8.53, 10.39, 5.76], [10.45, 1.52, 1.71], [11.1, 6.63, 8.65], [2.38, 7.05, 0.14], [1.61, 5.82, 6.29], [4.67, 10.38, 8.88]], "Si": [[4.13, 10.25, 4.22], [1.19, 0.99, 2.99], [6.71, 6.45, 5.92], [1.73, 9.64, 1.5], [5.12, 2.02, 6.23], [1.79, 7.92, 7.92], [6.69, 2.79, 4.61], [0.82, 4.37, 8.23], [9.87, 1.45, 5.53], [5.5, 9.94, 2.01], [11.17, 2.44, 10.59], [6.62, 6.89, 9.78], [4.32, 3.93, 4.56], [0.05, 8.54, 11.26], [3.78, 2.72, 2.59], [4.45, 4.06, 9.04], [2.24, 9.99, 9.48], [6.01, 1.5, 1.65], [4.28, 8.0, 9.59], [8.73, 5.42, 0.36], [1.4, 5.24, 1.73], [2.28, 6.08, 3.85], [4.68, 7.61, 1.0], [8.18, 3.56, 8.01], [6.99, 11.19, 8.17], [0.69, 7.92, 3.18], [4.41, 8.56, 6.88], [4.88, 5.44, 11.14], [10.25, 5.94, 6.45], [10.03, 9.18, 4.06], [3.56, 0.8, 10.58], [0.85, 0.65, 8.37], [2.49, 8.17, 5.38], [6.46, 4.03, 1.39], [6.22, 0.41, 10.61], [11.2, 10.67, 6.01], [8.8, 5.2, 3.02], [9.65, 0.2, 7.87], [10.07, 0.11, 10.84], [11.24, 6.12, 11.21], [10.39, 3.13, 3.75], [2.65, 4.47, 11.09], [8.94, 0.14, 3.43], [6.52, 8.9, 5.12], [8.76, 9.09, 0.63], [8.48, 2.84, 0.28], [0.2, 3.79, 5.91], [3.17, 1.15, 7.46], [9.34, 8.26, 7.52], [5.73, 7.46, 3.27]]}}, "density": {"method": "The volume that VASP's r²SCAN gave after the learned potential's quench.", "known_error": "Against 31 measured amorphous metals it was 3% high on average, and its root-mean-square error in a change was 9%.", "g_per_cm3": 7.14}, "resistivity": {"method": "Calculated by the Kubo–Greenwood formula, in r²SCAN without spin, by our plane-wave PAW DFT code, at 500 eV on a shifted 3×3×3 mesh. The formula's delta function is broadened to a half-width of 0.1 eV at 1/e of its height. The conductivity is averaged over the axes. The structure is VASP's relaxed one, with no thermal motion, so the temperature enters only by the Fermi function. Spin–orbit coupling, localisation beyond the cell, and a real sample's impurities, voids and surfaces are left out.", "known_error": "It narrowly missed our bar on 93 measured amorphous metals with under 40% of Mn, Fe and Co. It was about 10% low on average, and the root-mean-square error of the logarithm was 26% (32% among films), against 53% for one constant. By a split made afterwards, the 71 that are based on transition metals give 21% against 28%, with 83% of clearly different pairs in the right order, where our bar is 85%. All ten that measure over 300 µΩ cm came out at 0.4 to 0.7 of that. Only one of the 93 held nitrogen, and none was a boride or phosphide of an early transition metal.", "cautions": ["Some of these results are doubtful; see the notes after them."], "at_300_k_microohm_cm": 203.0, "at_other_broadenings_microohm_cm": {"0.05 eV": 224.0, "0.2 eV": 192.0, "0.4 eV": 180.0}, "notes_on_the_results": {"cautions": ["In this cell, the program found no broadening at which the conductivity is level at 300 K.", "The ten checked alloys that were calculated at over 200 µΩ cm came out at 0.5 to 1.4 of their measured values, and mostly too low."]}}, "density_of_states": {"method": "Our sums over the same levels, in r²SCAN without spin, by our plane-wave PAW DFT code, each broadened by exp(−x²/s²) with s = 0.15 eV, and counting both spins.", "known_error": "It wasn't checked against measurements. A measured Sommerfeld coefficient is larger than the bare one, by the electrons' coupling to vibrations and spins.", "at_the_fermi_level_per_ev_and_atom": 0.54}, "run_times": ["r²SCAN ground state and Kubo–Greenwood sums in our DFT code (100 atoms): 150 s on 16 vCPUs (AMD EPYC)."]}